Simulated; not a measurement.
{"formula": "InGa2AlO6", "space_group": "C2/c", "property": "effective masses", "method": {"name": "r²SCAN without spin–orbit coupling or phonons, as the bare bands' conductivity masses, averaged over each edge's carriers at 300 K", "program": "The DFT code and BoltzTraP2 26.3.1", "known_error": "In our tests against HSE06 with spin–orbit coupling, r²SCAN's mean masses were 8% off for the electrons of 12 semiconductors and 13% off for the holes of nine, which were mostly too light."}, "notes": ["A carrier's mass is the harmonic mean over directions.", "The distance to the next band is the least at one k-point, among the states within 0.1 eV of the edge.", "Coordinates of k are in the reciprocal axes of the conventional cell.", "The remaining notes are on the crystal's structure and ground state.", "The gap in r²SCAN is typically 20 to 30% too narrow, by our tests."], "values": {"electron_mass_mₑ": 0.3, "electron_masses_by_direction_mₑ": {"along b": 0.28, "at 21° from c": 0.3, "at 21° from the normal to the bc plane": 0.31}, "electron_density_of_states_mass_mₑ": 0.29, "effective_density_of_conduction_states_at_300_K_per_cm3": 3.9e+18, "conduction_bottom_at": "Γ", "distance_to_the_next_conduction_band_eV": 3.36, "hole_mass_mₑ": 2.3, "hole_masses_by_direction_mₑ": {"at 22° from a": 0.89, "at 22° from the normal to the ab plane": 6.7, "along b": 26}, "hole_density_of_states_mass_mₑ": 5.9, "effective_density_of_valence_states_at_300_K_per_cm3": 3.6e+20, "valence_top_at": "near k = (0, 0.75, 0)", "distance_to_the_next_valence_band_eV": 0.3}, "structure": {"cell": {"a": 9.428, "b": 8.991, "c": 5.25, "beta": 98.16}, "sites": [["In", "4e", 0, 0.0942, 0.25], ["Ga", "8f", 0.1839, 0.4078, 0.2956], ["Al", "4e", 0, 0.7224, 0.25], ["O", "8f", 0.1054, 0.2638, 0.0769], ["O", "8f", 0.1162, 0.102, 0.6391], ["O", "8f", 0.1315, 0.4135, 0.6269]], "relaxed_in": "r²SCAN", "starting_structure": "a calculated one from the Alexandria database"}, "ground_state": {"method": "r²SCAN", "program": "dft", "energy_above_hull_meV_per_atom": 38, "magnetic_order": "none"}, "run_times": {"this_property": ["r²SCAN single point with band energies, 5 runs (20 atoms, 48 k-points): from 5 s (bands at 78 k-points) to 17 s (bands at 320 k-points) on 16 vCPUs (AMD EPYC), summing to 57 s.", "r²SCAN single point with band energies (20 atoms, 48 k-points, bands at 1 k-point): 8 s on 4 vCPUs (AMD EPYC).", "BoltzTraP2, band interpolation and Boltzmann transport (20 atoms, 4 bands, 595 irreducible k-points): 6 s on 4 vCPUs (AMD EPYC).", "Together these used 16 vCPU-minutes."]}}